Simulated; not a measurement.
{"material": "amorphous Zr₅₅Ti₂₅Hf₂₀ oxide", "nominal_atomic_percent": {"Hf": 6.67, "O": 66.67, "Ti": 8.33, "Zr": 18.33}, "how_its_cells_were_made": "The learned potential PET-MAD-S 1.6 cooled 6 melts of about 100 atoms (starting temperature 3600 to 4100 K) at 80 to 90 K/ps, with its pressure corrected to DFT's, to 45% of their starting temperature, and then to 300 K in a few ps. VASP, in r²SCAN+rVV10 without spin, then relaxed each glass's atoms and volume at 0 K. Springs kept the hot anions from pairing. So fast a quench leaves more disorder than a real glass has, and the composition may really crystallise or unmix.", "cells": 6, "density": {"method": "The volume that VASP's r²SCAN+rVV10 gave after the learned potential's quench.", "known_error": "It was 4% from the measured density (root mean square) in 45 oxide glasses and dense films.", "g_per_cm3": 5.96}, "thermal_conductivity": {"method": "Calculated by the harmonic theory of Allen and Feldman, in r²SCAN+rVV10 without spin, by our plane-wave PAW DFT code. That relaxed each cell's atoms again at its volume, to 0.003 eV/Å, and found its force constants by perturbation theory, at 500 eV and Γ. They were interpolated to 4×4×4 wavevectors, with the long-ranged forces of the Born charges. A mode's diffusivity sums its couplings to the others by the heat flux, and we gave that sum's delta function a Gaussian's standard deviation of 1.1 to 1.2 meV, which is four spacings of the lower half of the modes. The modes have Bose–Einstein statistics, and the structure is frozen at every temperature. Anharmonicity, the long free paths of sound waves, any electrons' heat and a film's interfaces are left out.", "known_error": "It usually reads low, and it failed its check on films. For about 55 bulk oxide glasses at room temperature, it gave a median 0.8 of the measured value, and 0.65 to 1.1 for eight in ten. About a quarter of those were measured as diffusivities, which we multiplied by our own heat capacities. For 19 oxide and nitride films the median was 0.8 too, but that range was 0.5 to 1.6, and it predicted the changes between one laboratory's films no better than assuming none. In–Zn and In–Ga–Zn oxides read 0.45 to 0.75, and no oxide of Hf or Zr could be checked. Other temperatures are nearly unchecked, and the cold values can be much lower still, as Si₃N₄'s was at 100 K.", "numerical_tests": "In tests on three to fourteen oxide cells each, other k-points, a higher cutoff or HSE06 moved the value at 300 K by under 2%. Twice the atoms moved Al₂O₃'s by 2%, and SiO₂'s by −1 ± 8%. VASP's force constants, with our own sum, agreed within 3% in two cells.", "at_300_k_w_per_m_k": 1.01, "its_standard_error_over_the_cells": 0.02, "by_cell_at_300_k_w_per_m_k": {"1": 1.05, "2": 1.05, "3": 1.02, "4": 0.976, "5": 0.932, "6": 1.01}, "thermal_diffusivity_at_300_k_mm2_per_s": 0.391, "by_temperature_w_per_m_k": {"100 K": 0.463, "150 K": 0.669, "200 K": 0.821, "250 K": 0.93, "300 K": 1.01, "400 K": 1.1, "500 K": 1.15, "600 K": 1.19}}, "minimum_thermal_conductivity": {"method": "Cahill and Pohl's formula, for comparison, with the speeds of sound from Voigt's averages of VASP's r²SCAN+rVV10 elastic constants. For those a learned potential proposed how the ions follow a strain.", "known_error": "For about 75 oxides and nitrides, the value at 300 K was a median 1.0 times the measured one, and 0.7 to 1.6 for eight in ten. Such cells' Young's moduli average about a fifth under the measured ones, so the speeds are probably a tenth low.", "longitudinal_and_transverse_speeds_km_per_s": [5.77, 2.95], "at_300_k_w_per_m_k": 1.1, "at_high_temperature_w_per_m_k": 1.2}, "thermodynamics": {"method": "Our harmonic sums over the same r²SCAN+rVV10 modes of our DFT code, at constant volume.", "known_error": "They weren't checked against measurements. They leave out anharmonicity, expansion, the glass transition and the configurational entropy.", "heat_capacity_j_per_g_k": {"100 K": 0.164, "150 K": 0.26, "200 K": 0.335, "250 K": 0.391, "300 K": 0.432, "400 K": 0.484, "500 K": 0.513, "600 K": 0.531}, "vibrational_entropy_at_300_k_j_per_k_and_mole_of_atoms": 18.5, "zero_point_energy_mev_per_atom": 69.9}, "vibrations": {"method": "Our sums over the same harmonic r²SCAN+rVV10 modes and Allen–Feldman diffusivities of our DFT code, with the cells pooled. A participation ratio is 1 where all atoms share a mode's energy equally.", "known_error": "They weren't checked against measurements. In four cells of various glasses, VASP's wavenumbers agreed within about 5 cm⁻¹ (root mean square). So small a cell describes the lowest band poorly, and overstates a localised mode's participation ratio.", "columns": ["per cent of the modes", "their mean diffusivity in mm²/s", "per cent of the conductivity at 300 K", "their mean participation ratio at Γ", "per cent of the infrared intensity at Γ, by the Born charges of every cell"], "by_wavenumber_per_cm": {"0 to 50": [1.1, 1.212, 4.5, 0.18, 0.1], "50 to 100": [5.5, 0.589, 10.9, 0.23, 0.8], "100 to 150": [8.5, 0.47, 13.2, 0.29, 1.8], "150 to 200": [8.5, 0.434, 11.9, 0.37, 3.6], "200 to 250": [8.9, 0.4, 11.1, 0.42, 6.5], "250 to 300": [8.5, 0.374, 9.4, 0.43, 9.5], "300 to 350": [8.3, 0.339, 7.9, 0.45, 12.8], "350 to 400": [7.7, 0.338, 6.9, 0.42, 13.9], "400 to 450": [7.7, 0.329, 6.2, 0.41, 14.5], "450 to 500": [7.5, 0.307, 5.2, 0.38, 10.4], "500 to 550": [6.7, 0.295, 4.1, 0.35, 7.6], "550 to 600": [5.6, 0.288, 3.0, 0.31, 6.4], "600 to 650": [3.9, 0.279, 1.9, 0.29, 4.2], "650 to 700": [3.0, 0.288, 1.3, 0.3, 2.1], "700 to 750": [3.4, 0.294, 1.4, 0.27, 1.7], "750 to 800": [2.7, 0.272, 0.9, 0.21, 1.8], "800 to 850": [1.6, 0.188, 0.3, 0.11, 1.3], "850 to 900": [0.7, 0.117, 0.1, 0.04, 0.7], "900 to 950": [0.2, 0.062, 0.0, 0.03, 0.3]}}, "dielectric_response": {"method": "Perturbation theory in r²SCAN+rVV10 by our DFT code, on a shifted 2×2×2 mesh, with the ions' part from the harmonic modes at Γ. One soft mode can dominate that part in a cell, so these are medians over every cell.", "known_error": "These weren't themselves checked against measurements. In 356 oxide cells both constants were a median 2% above those of a method in VASP, whose static constant erred by about 25% against measured oxides. That one was 1.6 to 1.8 times too high for five of nine films with much La or Zr, and only 0.4 to 0.6 of the four highest measured constants, those of Nb₂O₅, SrTa₂O₆, LaLuO₃ and a bismuth borate.", "electronic_dielectric_constant": 4.9, "static_dielectric_constant": 24.2, "mean_born_charges_e": {"Hf": 5.17, "O": -2.58, "Ti": 4.89, "Zr": 5.26}}, "run_times": ["r²SCAN+rVV10 relaxation, perturbation theory with a field and Allen–Feldman sums in our DFT code, 6 runs (99 to 102 atoms): 478 to 780 s each on 16 vCPUs (AMD EPYC)."]}